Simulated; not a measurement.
{"formula": "MgZr3N", "space_group": "Cmcm", "property": "optical response and colour of a metal", "method": {"name": "r²SCAN", "program": "dft", "known_error": "In our tests on 21 metals, its reflectance near 633 nm missed the measured one by 4 percentage points in the median, but by 19 to 28 in copper, TiN and AuAl₂, and in an earlier test by 38 in VN."}, "notes": ["The spectrum is that of independent particles, without local fields or spin–orbit coupling. The free electrons' damping isn't calculated, but taken as 0.1 eV. The transitions between bands are smeared by 0.1 eV, and their lifetimes, which would smooth peaks and dips, are left out.", "A reflectance is a flat surface's at normal incidence, and the colour is that of its mirror reflection in daylight. They and ε are means over polarisations. The film is free-standing and has that mean ε, and the sunlight is AM1.5G. The sphere is far smaller than the wavelength, and a value for a range is a mean over photon energy.", "The lowest plasmon is taken as the first energy at which ε₁ rises through zero with an ε₂ under 2, or under 5 if that zero is sharp. The strongest peak of energy loss can lie far higher. Over 8 eV ε₁ often grazes zero, so the plasmon can be many eV wide, and another zero could have counted. Its energy hasn't been tested against measurement."], "structure": {"cell": {"a": 3.32, "b": 12.199, "c": 9.229}, "sites": [["Mg", "4c", 0, 0.2565, 0.25], ["Zr", "4c", 0, 0.9697, 0.25], ["Zr", "8f", 0, 0.3805, 0.5338], ["N", "4a", 0, 0, 0]], "relaxed_in": "r²SCAN", "starting_structure": "a calculated one from the Alexandria database"}, "values": {"unscreened_plasma_energy_of_free_electrons_eV": 2.91, "least_unscreened_plasma_energy_over_polarisations_eV": 1.9, "polarisation_of_plasmon_and_onset": "along a", "lowest_plasmon_eV": 14.89, "interband_onset_eV": null, "reflectance_percent": {"450 nm": 47, "550 nm": 51, "633 nm": 57, "650 nm": 57}, "permittivity_at_633_nm": {"ε1": -2.5, "ε2": 22}, "interband_ε2": {"0.5 eV": 40, "0.75 eV": 30, "1 eV": 26, "1.25 eV": 25, "1.5 eV": 26, "2 eV": 21, "3 eV": 12, "5 eV": 6.5}, "plasmonic_quality_−ε1/ε2_at_633_nm": 0.11, "colour_CIELAB": {"L*": 77, "a*": 3, "b*": 5, "C*": 6}, "sunlight_absorbed_by_an_opaque_piece_percent": 46, "daylight_through_a_10_nm_film_percent": 27, "width_of_hyperbolic_range_eV": 0.0, "absorption_of_a_small_sphere_in_water_um2_per_um3": {"400 to 700 nm": 17, "700 to 1350 nm": 5.0}, "mean_interband_ε2_from_800_to_2500_nm": 28}, "ground_state": {"method": "r²SCAN", "program": "dft", "energy_above_hull_meV_per_atom": 33, "magnetic_order": "none"}, "notes_on_the_results": {"notes": ["The free electrons' plasma energy is 2.91 eV (4.1 along a, 1.9 along b and 2.3 along c). The plasmon is given for light polarised along a, where the crystal conducts best. That polarisation's ε₁ first rises through zero at 1.21 eV, but with an ε₂ of 18 that is too damped to count as a plasmon. The lowest zero that is sharp, or has little loss, is the plasmon at 14.89 eV.", "Up to 8 eV, the mean ε₂ of the transitions between bands has a local peak of 8.2 at 5.6 eV. For light polarised along a, the ε₂ of the transitions between bands is already over 1 at 0.3 eV, the lowest energy that is looked at, so no onset is given. A clear window, in which it stays under 1 just above the plasmon, is looked for only where the plasmon lies under 5 eV.", "The absorption of a small sphere of it in water has no strong, clear peak between 0.5 and 5 eV, but rises to 58 μm² per μm³ by 5 eV. The sphere's plasmon needs ε₁ near −3.5 and a small ε₂.", "From 0.3 eV, the lowest energy that is looked at, to 1.21 eV, ε₁ is negative for one polarisation and positive for another, and that is the widest of several such stretches. But to count as hyperbolic it has to be larger in size than ε₂ in both, and no such range is 0.05 eV wide. Within that stretch it comes nearest at 0.88 eV, where ε is −15 + 29i along a, 23 + 22i along b and 13 + 29i along c."]}, "run_times": {"this_property": ["r²SCAN single point with independent-particle optics (10 atoms, 432 k-points, 85 empty bands): 67 min on 4 vCPUs (AMD EPYC)."]}}